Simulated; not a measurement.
{"formula": "CaMgAg", "space_group": "Pnma", "property": "surface energy and work function", "of": {"face": "(0 0 1)", "termination": "Mg, with Ag at 0.62 Å beneath it as cut"}, "method": {"name": "r²SCAN on a slab", "program": "dft", "known_error": "In our r²SCAN tests, work functions were 0.2 eV too low on average and up to 0.7 (37 faces of 16 crystals), and five elements' mean surface energies within 21% of measurement; compounds' are untested."}, "notes": ["The surface stress is rough: in our test on one face of a metal, it went from 0.8 to 1.9 N/m with the mesh and the thickness.", "The slab is bare and stoichiometric. A learned potential (PET-OMat) chose its cut and starting positions, from which r²SCAN relaxed it. A reconstruction may have been missed, and no other thickness was tried."], "values": {"surface_energy_J_per_m2": 0.88, "work_function_eV": 3.43, "tensile_surface_stress_averaged_over_directions_N_per_m": 0.3, "outer_atoms_move_out_from_slab_middle_A": {"Mg": -0.1}}, "structure": {"cell": {"a": 7.528, "b": 4.453, "c": 8.883}, "sites": [["Ca", "4c", 0.0358, 0.25, 0.1762], ["Mg", "4c", 0.1374, 0.25, 0.5593], ["Ag", "4c", 0.2651, 0.25, 0.8714]], "relaxed_in": "r²SCAN", "starting_structure": "a calculated one from the Materials Cloud three-dimensional crystals database, as copied in the data set Massive Atomic Diversity", "slab": {"atoms": 24, "thickness_A": 17.8, "surface_cell": {"a": 4.45, "b": 7.53, "gamma": 90.0}}}, "ground_state": {"method": "r²SCAN", "program": "dft", "energy_above_hull_meV_per_atom": 0, "magnetic_order": "none"}, "notes_on_the_results": {"notes": ["The cut breaks 11.9 Ca–Mg (3.49 to 3.66 Å), 11.9 Mg–Ag (2.88 Å), 6.0 Ca–Ag (3.21 Å), 6.0 Ca–Ca (3.88 Å) and 6.0 Mg–Mg (3.22 Å) bonds per nm², for the two new faces together.", "Another cut of this face gives 0.81 J/m²."]}, "run_times": {"this_property": ["The learned potential PET-OMat, first guess at the structure, which DFT may not use (12 atoms): 6 s on 4 vCPUs (Intel Xeon).", "The learned potential PET-OMat, screening and relaxations of candidate slabs, 3 runs (at most 112 atoms): from 26 s (1 face) to 2.5 min (13 faces) on 16 vCPUs (Intel Xeon), summing to 3.5 min.", "r²SCAN relaxation in a fixed cell, 5 runs (24 atoms, cell with vacuum): from 30 s (45 k-points, 3 steps) to 53 s (45 k-points, 4 steps) on 16 vCPUs (AMD EPYC), summing to 3.2 min.", "r²SCAN single point, 8 runs: from 22 s (12 atoms, 819 k-points) to 78 s (24 atoms, 91 k-points, cell with vacuum) on 16 vCPUs (AMD EPYC), summing to 5.8 min.", "Together these used 3.3 vCPU-hours.", "These runs were for 5 cuts of its faces together."]}}